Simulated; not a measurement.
{"formula": "Ba2YB18", "space_group": "P4/mmm", "property": "relaxed structure and formation energy", "method": {"name": "r²SCAN", "program": "dft", "known_error": "On alloys and other crystals with few anions or none in our tests, it missed measured formation enthalpies by 0.05 eV per atom and volumes by 1.5% on average. Its competing phases and elements may have used any of our builds. Put on one zero, their energies agreed within 0.13 meV per atom in nine of ten, but about one magnetic run in fifty ended in another state."}, "notes": ["A learned potential took the relaxation's first steps, and DFT finished it. No distortion of lower symmetry was looked for, except any that an order of spins or orbitals brings, so the crystal may be unstable against one.", "The hull is built from a list of measured and predicted phases of these elements, in the same method. Most of those were relaxed by a learned potential and then loosely by DFT, which in a few left the potential's cell as it was.", "In our tests the cohesive energies of 22 transition metals missed by 0.4 eV per atom on average, and a compound carries its elements' errors in proportion.", "The states at the Fermi level are averaged over about 0.1 eV.", "A label such as B1 counts that element's sites, in the structure's order.", "Our list of phases has no other structure of this formula, so none was compared."], "values": {"formation_energy_eV_per_atom": -0.496, "energy_above_hull_meV_per_atom": 0, "cohesive_energy_eV_per_atom": 6.19, "band_gap_eV": 0.0, "states_at_fermi_level_per_eV_per_atom": 0.05, "unenhanced_sommerfeld_coefficient_mJ_per_K2_per_mol_of_atoms": 0.13, "density_g_per_cm3": 4.16, "volume_Å3_per_atom": 10.61, "magnetic_order": "none", "dimensions_of_bonding": 3, "is_polar": false, "nearest_neighbours_Å": {"B–B": 1.63, "Y–B": 3.05, "Ba–B": 3.09}, "neighbours": {"Ba": "24 B at 3.09 to 3.13 Å", "Y": "24 B (16 at 3.05 and 8 at 3.08 Å)", "B1": "5 B (1 at 1.63 and 4 at 1.75 Å) and 4 Y at 3.08 Å", "B2, B3 and B4": "5 B at 1.71 to 1.78 Å and 4 Ba at 3.09 to 3.11 Å", "B5": "5 B at 1.70 to 1.78 Å, 2 Y at 3.05 Å and 2 Ba at 3.13 Å"}, "lowest_mixture_of_other_formulas": [{"formula": "BaYB12", "space_group": "P4/mmm", "share_of_atoms": 0.667, "formation_energy_eV_per_atom": -0.492, "structure_is_by_analogy": true}, {"formula": "BaB6", "space_group": "Pm-3m", "share_of_atoms": 0.333, "formation_energy_eV_per_atom": -0.503, "structure_is_from": "the Materials Project"}], "energy_above_that_mixture_meV_per_atom": 0}, "structure": {"cell": {"a": 4.202, "c": 12.618}, "sites": [["Ba", "2g", 0, 0, 0.332], ["Y", "1a", 0, 0, 0], ["B", "2h", 0.5, 0.5, 0.0646], ["B", "2h", 0.5, 0.5, 0.2617], ["B", "2h", 0.5, 0.5, 0.4005], ["B", "4o", 0.2039, 0.5, 0.5], ["B", "8t", 0.202, 0.5, 0.1612]], "relaxed_in": "r²SCAN", "before_relaxation": {"source": "a guess, made by putting other elements into another crystal's structure, and relaxing or resizing it with learned potentials", "space_group": "P4/mmm", "cell": {"a": 4.199, "c": 12.627}, "sites": [["Ba", "2g", 0, 0, 0.3334], ["Y", "1a", 0, 0, 0], ["B", "2h", 0.5, 0.5, 0.064], ["B", "2h", 0.5, 0.5, 0.2601], ["B", "2h", 0.5, 0.5, 0.4004], ["B", "4o", 0.2041, 0.5, 0.5], ["B", "8t", 0.2023, 0.5, 0.1599]]}}, "notes_on_the_results": {"notes": ["The formation energy is relative to bcc Ba, hcp Y (ferromagnetic in r²SCAN, unlike the real metal; the moments lower that metal by about 40 meV per Y atom) and α-rhombohedral B.", "The relaxed crystal is itself among the listed phases, one built by analogy with a form of Ba₂SrB₁₈.", "No moments survive from a start with parallel spins."]}, "run_times": {"relaxation_and_ground_state": ["The learned potential PET-MAD, first guess at the structure, which DFT may not use (21 atoms): 11 s on 4 vCPUs (AMD EPYC).", "r²SCAN single point, 3 runs (21 atoms): from 9 s (144 k-points, light settings) to 15 s (144 k-points, spin-polarised, light settings) on 4 vCPUs (AMD EPYC), summing to 35 s.", "r²SCAN single point (21 atoms, 392 k-points): 7 s on 16 vCPUs (AMD EPYC).", "r²SCAN relaxation (21 atoms, 243 k-points, 6 steps): 9 s on 16 vCPUs (AMD EPYC).", "r²SCAN single point with band energies (21 atoms, 196 k-points, bands at 121 k-points): 9 s on 16 vCPUs (AMD EPYC).", "Together these used 9.7 vCPU-minutes."]}}